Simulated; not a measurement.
{"series": "Al through monolayer h-BN with a single B vacancy, under biaxial tension", "what_changes": "the strain", "about": "These values are gathered from the members' own records, and the series may have further members that aren't given here. A pair of members is compared in the methods that have both. The methods disagree on it if two put it in opposite orders, each by more than any stated margin, and it's otherwise too close to tell if one is within that margin. Signs are counted likewise. A percentage is null where the mean size is within the margin. Agreement between methods doesn't show that they're right.", "quantities": [{"quantity": "the barrier for one neutral atom to pass through, from where it lands on the upper face (0 where it falls into the opening; a low one can hide a deep trap, as it leaves out the energy to get away), in eV", "methods_and_checks": ["Plane-wave PAW DFT in our DFT code, on a neutral, free-standing sheet. r²SCAN+rVV10 (in TaS₂ and NbS₂, rev-vdW-DF2) relaxed the minima and paths, which the learned potential PET-MAD-S 1.6 proposed, and the other functionals are single points at its structures. The barriers are unchecked, as we found no measured one for a metal's passage through a known opening. Against related measurements, mostly on supported sheets or bulk crystals, r²SCAN+rVV10 missed two of our marks. Taking a top under the free atom's energy plus 0.3 eV as passable, it gave 4 of 5 reported outcomes (3 of them inferred with DFT's help), but not the only one that was blocked, Au at bilayer silica. For K on graphene it gave a binding 46% (0.46 eV) stronger, and a height just over 7% lower, than those on graphite, against marks of 25% and 7%. It met our marks on 6 bond lengths in graphene's holes (1.2% off on average; 4 are EXAFS fits of N-doped carbon powders) and on adatoms' sites and magnetism (5 of 6 right, but not Co's site). The search can miss a lower path or minimum. A second one, with other random starts and twice the effort, moved 5 of 58 random cases' barriers by over 0.1 eV: one down by 0.4 eV (53%), and four up by 8 to 14%. Another learned potential led DFT to a barrier over 0.1 eV lower in 2 of 27 (by 4 to 5%), and to such a deeper minimum in 1 of 28 (by 7% of its binding). Cells about twice as large moved 10 barriers by 0.05 eV on average (1.5% of their mean, but 45% of the smallest), and their binding energies by up to 7%, though the cases that depend most on the k-mesh weren't among them. In 4 cases VASP, on the same structures, differed by up to 0.02 eV in the barrier (at most 8%) and up to 0.13 eV in the binding energy (29% of that one)."], "members": [{"member": "0%", "note": "In r²SCAN+rVV10 the opening holds the atom 10.8 eV more tightly than the perfect sheet does, so getting away costs more than passing.", "r²SCAN+rVV10": 0.33, "HSE06+rVV10": 0.28, "rev-vdW-DF2": 0.43, "RPBE": 0.55}, {"member": "2%", "note": "In r²SCAN+rVV10 the opening holds the atom 11.1 eV more tightly than the perfect sheet does, so getting away costs more than passing. The program couldn't confirm that the top is a first-order saddle.", "r²SCAN+rVV10": 0.0, "HSE06+rVV10": 0.0, "rev-vdW-DF2": 0.01, "RPBE": 0.01}, {"member": "4%", "note": "From above the atom relaxes as far as it does from below, so no barrier was found on the way in. What holds it back is the depth of its minimum. In r²SCAN+rVV10 the opening holds the atom 11.5 eV more tightly than the perfect sheet does, so getting away costs more than passing.", "r²SCAN+rVV10": 0.0}, {"member": "6%", "note": "From above the atom relaxes as far as it does from below, so no barrier was found on the way in. What holds it back is the depth of its minimum. In r²SCAN+rVV10 the opening holds the atom 11.6 eV more tightly than the perfect sheet does, so getting away costs more than passing.", "r²SCAN+rVV10": 0.0}], "agreement": {"margin": 0.1, "all methods": {"on_each_member's_sign": {"agree": 1, "disagree": 0, "too_close_to_tell": 1}, "on_each_pair's_order": {"agree": 1, "disagree": 0}}, "HSE06+rVV10 against r²SCAN+rVV10": {"on_each_member's_sign": {"agree": 1, "disagree": 0, "too_close_to_tell": 1}, "on_each_pair's_order": {"agree": 1, "disagree": 0}, "mean_difference": -0.025, "mean_absolute_difference_as_percent_of_the_mean_size": 15.2, "mean_absolute_difference_in_changes_between_members_as_percent_of_their_mean_size": 15.2}, "rev-vdW-DF2 against r²SCAN+rVV10": {"on_each_member's_sign": {"agree": 1, "disagree": 0, "too_close_to_tell": 1}, "on_each_pair's_order": {"agree": 1, "disagree": 0}, "mean_difference": 0.055, "mean_absolute_difference_as_percent_of_the_mean_size": 33.3, "mean_absolute_difference_in_changes_between_members_as_percent_of_their_mean_size": 27.3}, "RPBE against r²SCAN+rVV10": {"on_each_member's_sign": {"agree": 1, "disagree": 0, "too_close_to_tell": 1}, "on_each_pair's_order": {"agree": 1, "disagree": 0}, "mean_difference": 0.115, "mean_absolute_difference_as_percent_of_the_mean_size": 69.7, "mean_absolute_difference_in_changes_between_members_as_percent_of_their_mean_size": 63.6}}}, {"quantity": "the atom's binding energy in the deepest minimum that was found at the opening with the sheet's atoms in their places, from the free atom (positive where it binds), in eV", "methods_and_checks": ["Plane-wave PAW DFT in our DFT code, on a neutral, free-standing sheet. r²SCAN+rVV10 (in TaS₂ and NbS₂, rev-vdW-DF2) relaxed the minima and paths, which the learned potential PET-MAD-S 1.6 proposed, and the other functionals are single points at its structures. The barriers are unchecked, as we found no measured one for a metal's passage through a known opening. Against related measurements, mostly on supported sheets or bulk crystals, r²SCAN+rVV10 missed two of our marks. Taking a top under the free atom's energy plus 0.3 eV as passable, it gave 4 of 5 reported outcomes (3 of them inferred with DFT's help), but not the only one that was blocked, Au at bilayer silica. For K on graphene it gave a binding 46% (0.46 eV) stronger, and a height just over 7% lower, than those on graphite, against marks of 25% and 7%. It met our marks on 6 bond lengths in graphene's holes (1.2% off on average; 4 are EXAFS fits of N-doped carbon powders) and on adatoms' sites and magnetism (5 of 6 right, but not Co's site). The search can miss a lower path or minimum. A second one, with other random starts and twice the effort, moved 5 of 58 random cases' barriers by over 0.1 eV: one down by 0.4 eV (53%), and four up by 8 to 14%. Another learned potential led DFT to a barrier over 0.1 eV lower in 2 of 27 (by 4 to 5%), and to such a deeper minimum in 1 of 28 (by 7% of its binding). Cells about twice as large moved 10 barriers by 0.05 eV on average (1.5% of their mean, but 45% of the smallest), and their binding energies by up to 7%, though the cases that depend most on the k-mesh weren't among them. In 4 cases VASP, on the same structures, differed by up to 0.02 eV in the barrier (at most 8%) and up to 0.13 eV in the binding energy (29% of that one)."], "members": [{"member": "0%", "r²SCAN+rVV10": 11.13, "HSE06+rVV10": 11.38, "rev-vdW-DF2": 10.78, "RPBE": 10.17}, {"member": "2%", "note": "The program couldn't confirm that the top is a first-order saddle.", "r²SCAN+rVV10": 11.44, "HSE06+rVV10": 11.75, "rev-vdW-DF2": 11.05, "RPBE": 10.2}, {"member": "4%", "r²SCAN+rVV10": 11.91, "HSE06+rVV10": 12.17, "rev-vdW-DF2": 11.6, "RPBE": 10.77}, {"member": "6%", "r²SCAN+rVV10": 12.11, "HSE06+rVV10": 12.32, "rev-vdW-DF2": 11.87, "RPBE": 11.07}], "agreement": {"margin": 0.1, "all methods": {"on_each_member's_sign": {"agree": 4, "disagree": 0}, "on_each_pair's_order": {"agree": 5, "disagree": 0, "too_close_to_tell": 1}}, "HSE06+rVV10 against r²SCAN+rVV10": {"on_each_member's_sign": {"agree": 4, "disagree": 0}, "on_each_pair's_order": {"agree": 6, "disagree": 0}, "mean_difference": 0.258, "mean_absolute_difference_as_percent_of_the_mean_size": 2.2, "mean_absolute_difference_in_changes_between_members_as_percent_of_their_mean_size": 9.1}, "rev-vdW-DF2 against r²SCAN+rVV10": {"on_each_member's_sign": {"agree": 4, "disagree": 0}, "on_each_pair's_order": {"agree": 6, "disagree": 0}, "mean_difference": -0.323, "mean_absolute_difference_as_percent_of_the_mean_size": 2.8, "mean_absolute_difference_in_changes_between_members_as_percent_of_their_mean_size": 14.4}, "RPBE against r²SCAN+rVV10": {"on_each_member's_sign": {"agree": 4, "disagree": 0}, "on_each_pair's_order": {"agree": 5, "disagree": 0, "too_close_to_tell": 1}, "mean_difference": -1.1, "mean_absolute_difference_as_percent_of_the_mean_size": 9.4, "mean_absolute_difference_in_changes_between_members_as_percent_of_their_mean_size": 27.6}}}]}